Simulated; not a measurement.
{"title": "Diffusion of Ir through V₂AlC, by Al vacancies", "series": ["Guests in V₂AlC, on the Al site", "Ir in conducting carbides, on a metal's site"], "method": "Plane-wave PAW DFT in our DFT code, in a neutral periodic cell of the ideal crystal, of fixed size, at 0 K, with no zero-point energy or spin–orbit coupling. The learned potential PET-OMat-S 1.0 proposed starting structures, and gives none of the values. r²SCAN relaxed them with quicker settings: a 2×2×2 k-mesh, a smearing of 0.2 eV, coarser grids, larger cores for a host's late metals, and plane waves that fade out around 390 eV. r²SCAN's energies are single points at those structures, on a 6×6×5 mesh (interpolated from a coarser one) with that cutoff at 570 eV and a search for lower electronic and magnetic states, and are extrapolated from a smearing of 0.1 eV to none. PBEsol, RPBE and optB86b-vdW gave single points on the coarse mesh, with spin only where r²SCAN has moments and with those structures stretched to each one's own lattice, and take r²SCAN's correction for the mesh.", "search": "The potential found 10 forms and tried 41 paths between them. r²SCAN then made 16 relaxations, screened the saddles that could matter by single points, and made 7 climbing-image elastic bands, from bent starts. No saddle's vibrations were calculated. The search allows one vacancy, within 5.7 Å of the guest, and at most one host atom on a wrong site, so it leaves out clusters of vacancies. This is diffusion through the perfect lattice, while in a real film grain boundaries are often much faster.", "definitions": "The migration barrier is the highest saddle of the lowest path found on which the guest can travel without end, over the defect's lowest form. The pair has to travel as a whole, so the vacancy must also get round the guest, or leave it and come back. A binding energy is positive where the two attract. The activation energies are the highest saddle over the lone guest on its site, with and without the cost of making the vacancy, and hold at low temperature while few guests are paired. But where a vacancy costs less than the binding energy, most guests on these sites are paired in equilibrium, so the one with equilibrium vacancies counts from the pair, and equals the migration barrier. Clusters aren't allowed for. A guest that prefers another sort of site has to pay that difference too. A removed host atom joins its own pure element (body-centred cubic V; face-centred cubic Al; diamond), so energies for different sites aren't for one equilibrium. A relaxation volume is by how much the defect would swell the crystal at a fixed shape (which the bulk modulus also assumes), and directions are on the conventional cell's three axes.", "known_errors": "Against measurements, the main method's activation energies with equilibrium vacancies, taken at a pure element's chemical potential or midway between the two and not at these records' narrower limits, were 51% off on average (2.25 eV, and at worst 101% too high, for Mo in MoSi₂) for 10 cases in TiC, ZrC, NbC, NiAl, MoSi₂, TiSi₂, CoSi₂ and TiN, and 9 were too high. That misses our mark for the values. The other functionals erred alike. The cell's size and the search's limits explain a part. The rest, which wasn't tested, is probably that real samples are off stoichiometry, and diffuse by clusters of defects or along boundaries. So diffusion in a real film may be many decades faster. The barrier wasn't checked apart from the other terms. In tests, a final mesh 1.6 times as dense moved 9 barriers by 0.01 eV on average (0.4% of their size, and 0.03 eV at most), and 21 vacancies' formation energies by 0.03 eV on average (1.4% of their size, and 0.13 eV at most). Cells of twice the size moved 14 barriers by 0.09 eV on average (3.0% of their size, and 0.39 eV at most), and 12 vacancies' formation energies by 0.07 eV on average (2.3% of their size, and 0.29 eV at most). VASP in our DFT code's place moved 7 barriers by 0.01 eV on average (0.3% of their size, and 0.02 eV at most), and 4 vacancies' formation energies by 0.01 eV on average (0.3% of their size, and 0.02 eV at most). The search can miss a lower path or form. Of 53 routes that a test searched again, twice as hard and with other potentials, 4 ended with a saddle or a resting form over 0.1 eV lower, and 2 with one that much higher, by up to 23% of the barrier. Binding energies are less sure in proportion. The denser mesh moved 7 of them by 0.03 eV on average (9% of their size, and 0.06 eV at most), and the larger cells moved 10 by 0.04 eV (10%, and 0.14 eV at most).", "host": {"name": "V₂AlC", "structure": "layered MAX phase", "space_group": "P6_3/mmc (194)", "r²SCAN lattice constants, Å": [2.886, 2.886, 13.119], "r²SCAN bulk modulus, GPa": 185, "supercell": "128 sites, at least 11.54 Å from their images", "formation energy, eV per atom": {"r²SCAN": -0.62, "PBEsol": -0.58, "RPBE": -0.56, "optB86b-vdW": -0.57}}, "values": {"migration barrier, eV": {"r²SCAN": 1.21, "PBEsol": 1.19, "RPBE": 1.08, "optB86b-vdW": 1.1}, "vacancy's formation energy, eV": {"against pure Al": {"r²SCAN": 2.98, "PBEsol": 2.94, "RPBE": 2.66, "optB86b-vdW": 2.86}}, "activation energy with equilibrium vacancies, eV": {"against pure Al": {"r²SCAN": 4.15, "PBEsol": 4.14, "RPBE": 3.75, "optB86b-vdW": 3.96}}, "binding energy of the lowest pair, eV": {"r²SCAN": 0.04, "PBEsol": -0.01, "RPBE": -0.01, "optB86b-vdW": 0.0}, "activation energy at a fixed concentration of vacancies, eV": {"r²SCAN": 1.17, "PBEsol": 1.2, "RPBE": 1.09, "optB86b-vdW": 1.1}, "r²SCAN binding energy of a pair 5.0 Å apart, eV": -0.03, "the path's highest hop that moves the guest": {"in which": "the guest moves 3.02 Å", "its top over the lowest pair, eV": {"r²SCAN": 1.21, "PBEsol": 1.19, "RPBE": 1.08, "optB86b-vdW": 1.1}}, "directions": "That barrier is for travel within the (0 0 1) plane or any equivalent. No way in all three dimensions was established. A vacancy that goes further than 5.7 Å from the guest wasn't tried, and might open more directions at that barrier.", "agreement": "r²SCAN, PBEsol, RPBE and optB86b-vdW put the migration barrier from 1.08 to 1.21 eV, a spread of 11% of r²SCAN's value."}, "rates": {"about": "Each is log₁₀ of a rate in s⁻¹, as ν exp(−E/kT) with that functional's energy. ν is 1.8 THz, the frequency in a sine-shaped well of the limiting hop's r²SCAN height, length and mass. That leaves out the entropy and the number of equivalent hops, which can add two or more decades, and an error of 0.1 eV is 0.75 decades at 400 °C.", "one pair's passages over the highest saddle": {"100 °C": {"r²SCAN": -4.1, "PBEsol": -3.8, "RPBE": -2.3, "optB86b-vdW": -2.6}, "400 °C": {"r²SCAN": 3.2, "PBEsol": 3.3, "RPBE": 4.2, "optB86b-vdW": 4.0}, "800 °C": {"r²SCAN": 6.6, "PBEsol": 6.7, "RPBE": 7.2, "optB86b-vdW": 7.1}}}, "the lowest form, in r²SCAN": {"form": "The guest is on a site of Al, 0.09 Å from its centre. Empty site: Al (3.0 Å from the guest).", "guest's nearest atoms' distances, Å": {"V": [2.69, 2.69, 2.73, 2.73, 2.77, 2.77], "Al": [2.73, 2.75, 2.75, 2.76, 2.81]}, "guest's moment, μB": 0.0, "relaxation volume, Å³": -0.9, "atoms around the guest (x y z from it, Å)": "V -1.38 0.76 2.18; V -1.37 0.76 -2.19; Al -1.33 2.39 0.00; V 1.50 0.74 2.16; V 1.50 0.74 -2.16; Al 1.49 2.31 0.00; Al 1.53 -2.29 0.00; Al -2.76 -0.08 0.00; V 0.07 -1.70 2.18; V 0.07 -1.70 -2.18; Al -1.32 -2.47 0.00"}, "the highest saddle, in r²SCAN": {"on a hop in which": "the guest moves 3.02 Å", "guest's nearest atoms' distances, Å": {"V": [2.42, 2.43, 2.94, 2.94, 2.96, 2.96], "Al": [2.44, 2.62]}, "guest's moment, μB": 0.0, "relaxation volume, Å³": -0.3, "atoms around the guest (x y z from it, Å)": "V 0.00 1.05 2.18; V 0.00 1.05 -2.20; Al 0.00 -2.44 -0.01; Al 0.00 2.62 -0.01; V -1.42 -1.45 2.14; V 1.42 -1.45 2.14; V 1.42 -1.45 -2.16; V -1.42 -1.45 -2.16; C 0.00 -0.61 3.29; C 0.00 -0.61 -3.31"}, "path": {"about": "Energies here are r²SCAN's with the quicker settings, over form A, which is the lowest with the final ones. These hops can be repeated without end, and each round advances the guest by 2.5 Å along [1 2 0] on average.", "forms": {"A": {"energy, eV": 0.0, "form": "The guest is on a site of Al, 0.09 Å from its centre. Empty site: Al (3.0 Å from the guest)."}, "B": {"energy, eV": 0.06, "form": "The guest is on a site of Al, 0.02 Å from its centre. Empty site: Al (5.0 Å from the guest)."}}, "hops": [{"from": "A", "to": "B", "in which": "an atom of Al moves 2.8 Å", "top, eV": 0.96}, {"from": "B", "to": "A", "in which": "an atom of Al moves 2.8 Å", "top, eV": 0.96}, {"from": "A", "to": "A", "in which": "the guest moves 3.02 Å", "top, eV": 1.2}, {"from": "A", "to": "A", "in which": "an atom of Al moves 2.4 Å", "top, eV": 0.31}]}, "run_times": ["r²SCAN relaxation of the perfect supercell, in our DFT code (128 atoms): 65 s on 16 vCPUs (AMD EPYC).", "r²SCAN single points at the full cutoff, on the fine mesh with a search for lower electronic states, and on the coarse mesh, in our DFT code, 7 runs (127 to 128 atoms): 44 to 67 s each on one H100.", "single points in PBEsol, RPBE, optB86b-vdW, in our DFT code, 4 runs (127 to 128 atoms): 12 to 28 s each on one H100.", "relaxations of a reference crystal or molecule in each functional, in our DFT code, 10 runs (1 to 8 atoms): 5 to 66 s each on 8 vCPUs (AMD EPYC, AMD EPYC 9755).", "a search for forms and paths with the learned potential PET-OMat-S 1.0, which only proposes structures (127 atoms): 1,204 s on 8 vCPUs (AMD EPYC).", "a stretch of the search for the lowest path, which is many r²SCAN relaxations and elastic bands, in our DFT code (127 atoms): 173 s on one H100.", "a search for single sites' forms with the learned potential PET-OMat-S 1.0, which only proposes structures, 2 runs (127 to 128 atoms): 68 to 288 s each on 4 vCPUs (AMD EPYC, Intel Xeon).", "r²SCAN relaxations of one site, in our DFT code, 2 runs (127 to 128 atoms): 174 to 311 s each on 8 vCPUs (AMD EPYC, AMD EPYC 9755)."]}